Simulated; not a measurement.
{"formula": "Hg2GeS", "space_group": "R3m", "property": "orbital make-up of the electronic states", "method": {"name": "r²SCAN+rVV10, with Löwdin's projections of the states", "program": "our DFT code", "known_error": "In our tests on 61 crystals, our DFT code and VASP agreed within 0.05 eV on a centre and 1 point on a share nine times in ten, but another choice of orbitals often changes a share by 10 to 60% of itself, and typically moves a centre by 0.1 eV, or by 0.3 for an early metal's d and 0.7 for a metal's p."}, "notes": ["Our DFT code projects the states on free atoms' orbitals, made orthogonal by Löwdin's method, and our own script averages over energy, so counts and shares are approximate.", "A shell's centre is the mean energy of the middle 80% of its filled states, over all its element's atoms, and its marks are the means around their 10% and 90% points. Its count includes its share of the bonds, so a formally empty shell has one too.", "Energies are from the valence-band top, and states are counted down to −17 eV. A shell may have gaps between its marks, so its centre is a mean and needn't be a level. Weight in a distant band can pull a mark far out, and the centre too.", "The shares of the highest filled and the lowest empty state are means over any states that are degenerate with them. Those within 0.3 eV can differ, since a flatter band nearby can outweigh that state.", "These states are calculated without spin–orbit coupling, which would split Hg 5d.", "The remaining notes are on the crystal's structure and ground state.", "Without spin–orbit coupling, a narrow gap in r²SCAN+rVV10 of a compound of Sb, Te, Hg or Tl can be too wide as well as too narrow.", "With spin–orbit coupling a gap in r²SCAN+rVV10 is usually too narrow, so it needn't be nearer the real one than the gap without."], "caution": "Some of these results are doubtful; see the notes after them.", "structure": {"cell": {"a": 3.409, "c": 30.264}, "sites": [["Hg", "3a", 0, 0, 0], ["Hg", "3a", 0, 0, 0.4242], ["Ge", "3a", 0, 0, 0.5688], ["S", "3a", 0, 0, 0.8569]], "relaxed_in": "r²SCAN+rVV10", "starting_structure": "a calculated one from the Alexandria database"}, "values": {"filled_shells": {"Hg 5d": {"electrons_per_atom": 10.0, "centre_eV": -5.88, "lower_mark_eV": -6.4, "upper_mark_eV": -5.4}, "Ge 4s": {"electrons_per_atom": 1.8, "centre_eV": -7.14, "lower_mark_eV": -12.6, "upper_mark_eV": -1.4}, "Ge 4p": {"electrons_per_atom": 2.1, "centre_eV": null, "lower_mark_eV": null, "upper_mark_eV": -1.5}, "S 3p": {"electrons_per_atom": 4.4, "centre_eV": -3.96, "lower_mark_eV": -8.0, "upper_mark_eV": -1.5}}, "shares_within_0.3_eV_of_the_valence_band_top_percent": {"S 3p": 3, "Ge 4p": 2, "Hg 5d": 2, "Ge 4s": 1, "the rest": 91}, "shares_within_0.3_eV_of_the_conduction_band_bottom_percent": {"Ge 4p": 23, "S 3p": 13, "Ge 4s": 2, "the rest": 62}, "shares_of_the_highest_filled_state_percent": {"S 3p": 3, "Ge 4p": 2, "Hg 5d": 1, "Ge 4s": 1, "the rest": 93}, "shares_of_the_lowest_empty_state_percent": {"Ge 4p": 24, "S 3p": 12, "Ge 4s": 2, "the rest": 63}}, "ground_state": {"method": "r²SCAN+rVV10", "program": "our DFT code", "energy_above_hull_meV_per_atom": 71, "magnetic_order": "none"}, "notes_on_the_results": {"notes": ["Part of Ge 4p lies far down, among the s bands, which pull its lower mark down to −13.2 eV, and can pull its centre too, which comes out at −4.68 eV, so neither is given as a value.", "The rest of the states lies in shells that aren't named, such as most elements' outer s, or in no orbital, as between the atoms. At the valence-band top and conduction-band bottom it is so large that the named shells are a poor description. Most metals' empty p shells aren't projected on, so their neighbours' counts and shares take in part of that weight.", "The remaining notes are on the crystal's structure and ground state.", "The crystal's relaxation began in space group Cm with 4 atoms in the primitive cell, and ended within 0.03 Å of the higher symmetry of space group R3m."]}, "run_times": {"this_property": ["Our DFT code, r²SCAN+rVV10 single point with density of states (4 atoms, 300 k-points, 2,166-point k-mesh for the density of states): 36 s on 16 vCPUs (Intel Xeon)."]}}